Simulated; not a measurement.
{"formula": "K2SrUSe4", "space_group": "P2/m", "property": "refractive index and optical absorption", "method": {"name": "r²SCAN+rVV10 by independent particles, moved to HSE06's gap, without excitons, local fields, phonons or spin–orbit coupling", "program": "dft", "known_error": "We have no test on magnets, and in our tests on 54 other crystals with direct gaps over 1.2 eV, it missed the refractive index measured below the gap by 3% on average."}, "notes": ["Spin–orbit coupling, which is left out, splits a partly filled f shell, and may change the gap and this spectrum markedly.", "The onsets share the error of HSE06's gap. We have no test on such magnets, and in our tests on four magnetic dioxides of actinides HSE06 missed the measured gap by 0.3 eV on average.", "Coordinates of k are in the reciprocal axes of the conventional cell.", "The remaining notes are on the crystal's structure and ground state.", "A partly filled 5f shell has several states in r²SCAN, and a calculation can end in one that is up to 0.1 eV per atom above the lowest, with another gap and another ranking of the magnetic orders.", "The ground state's moments on uranium are the spins alone, without the orbital moments that spin–orbit coupling brings. The real moments on uranium, and their order, may be quite different, or they may vanish.", "r²SCAN puts the filled 5f levels of uranium too high and the empty ones too low, so the real gap may be much wider than r²SCAN's.", "r²SCAN+rVV10 can choose the wrong magnetic order, or give one to a crystal that really has none."], "caution": "Some of these results are doubtful; see the notes after them.", "structure": {"cell": {"a": 7.543, "b": 4.353, "c": 7.911, "beta": 108.2}, "sites": [["K", "1a", 0, 0, 0], ["K", "1e", 0.5, 0.5, 0], ["Sr", "1f", 0, 0.5, 0.5], ["U", "1g", 0.5, 0, 0.5], ["Se", "2m", 0.2641, 0, 0.7129], ["Se", "2n", 0.2804, 0.5, 0.2899]], "relaxed_in": "r²SCAN+rVV10", "starting_structure": "a calculated one from the Alexandria database"}, "values": {"refractive_index_at_long_wavelengths": 2.1, "electronic_permittivity": 4.42, "refractive_index_at_589_nm": 2.2, "refractive_index_at_589_nm_by_polarisation": {"at 34° from c": 2.07, "at 16° from a": 2.24, "along b": 2.26}, "birefringence_at_long_wavelengths": 0.138, "birefringence_at_589_nm": 0.192, "abbe_number": null, "onset_of_direct_absorption_at_1_per_μm_eV": 2.79, "onset_above_band_gap_eV": 0.49, "onset_of_direct_absorption_at_10_per_μm_eV": 3.48, "direct_absorption_at_589_nm_per_μm": 0, "efficiency_of_an_ideal_solar_cell_0.5_μm_thick_by_direct_absorption_percent": 5.6}, "ground_state": {"method": "r²SCAN+rVV10", "program": "dft", "energy_above_hull_meV_per_atom": 7, "magnetic_order": "ferromagnetic", "kind_of_order_is_decided_in_this_method": false}, "notes_on_the_results": {"notes": ["Every transition is moved up by 1.88 eV, which makes the least direct gap 2.62 eV, as in HSE06. The band gap in HSE06 is 2.30 eV, and without phonons nothing is absorbed between the two.", "The transition across r²SCAN+rVV10's least direct gap, at the zone-boundary point k = (0.5, 0, −0.5), is forbidden or nearly so: its Kane energy 2|p|²/m is under 0.01 eV. The first transition at that point whose mean Kane energy is 1 eV or more lies 2.86 eV higher.", "Some polarisation reaches 1 per μm at 2.77 eV, and at 3.06 eV all of them do, a spread of 0.30 eV. The first polarisation lies at 4° from a and the last perpendicular to the ab plane, 86° apart. In between, the strongest absorption falls back to 2.0 per μm, at 2.99 eV.", "Up to 10 eV, the mean ε₂, smoothed by 0.1 eV, has peaks of 1.5 at 3.5 eV, 5.1 at 6.4 eV and 6.0 at 9.4 eV.", "The mean index rises by 0.0909 from 656 to 486 nm, for an Abbe number of 13.2, which doesn't count, since the crystal absorbs at or near those wavelengths.", "Sunlight (AM1.5G) offers 9.0 mA/cm² above the band gap of 2.30 eV, of which a film 500 nm thick on a mirror, with no reflection at its front, absorbs 3.1 by direct transitions. With only the radiative loss of a perfect absorber with that gap, a film's efficiency would be 5.6%. With so indirect a gap a real film also absorbs with a phonon's help, as silicon does, and could be far more efficient. That is as uncertain as the absorption near the edge.", "The shift exceeds the gap that it corrects, so the strength of the absorption near the edge is uncertain. Where that absorption is strong, the index is uncertain too, even at long wavelengths. In a magnet one shift for all transitions is crude, and those within an ion's own shell, which colour many such crystals, are missing. With uranium, spin–orbit coupling could lower the edge by anything from almost nothing to about 1.2 eV, and no value from this spectrum is corrected for that. If p, d or f levels of uranium form a band edge, spin–orbit coupling mixes them, which can brighten a weak or forbidden transition, though not one that parity forbids, and can shrink the spread between polarisations. r²SCAN+rVV10 misplaces the f levels of uranium, so the transitions from or to them are unreliable.", "The remaining notes are on the crystal's structure and ground state.", "The magnetic order is undecided, since the lowest states are too close to rank with confidence."]}, "run_times": {"this_property": ["HSE06 single point with band energies, 2 runs (8 atoms, 45 k-points, bands at 8 k-points, spin-polarised): 7.1 to 8.0 min each on 16 vCPUs (Intel Xeon).", "PBEsol+U single point, with its SCF unconverged (8 atoms, 12 k-points, spin-polarised): 63 s on 4 vCPUs (Intel Xeon).", "PBEsol+U single point, 2 runs (8 atoms, 12 k-points, spin-polarised): 17 s to 2.3 min each on 4 vCPUs (Intel Xeon).", "PBEsol+U search for the lowest filling of the orbitals (8 atoms, 12 k-points, spin-polarised, light settings): 5.4 min on 4 vCPUs (Intel Xeon).", "r²SCAN+rVV10 single point with independent-particle optics, 2 runs (8 atoms, 160 k-points, spin-polarised): 5.8 min (1 k-point for the optics, 31 empty bands) and 12 min (61 empty bands, k·p interpolation between the k-points) on 16 vCPUs (Intel Xeon).", "Together these used 9.3 vCPU-hours."]}}